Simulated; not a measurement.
{"formula": "V2Co2Pt", "space_group": "P4/mbm", "property": "magnetic moments under pressure", "method": {"name": "r²SCAN, from cells of slightly less and more volume with the shape and atoms relaxed, at 0 K", "program": "dft", "known_error": "In our tests of r²SCAN on three strongly magnetic metals, the net moment's fall with pressure was within 12% of the measured one in two of them, but three times too small in YFe₂, and in 29 crystals whose d ln m/d ln V was 1 or more, another meta-GGA found no magnetic order in half, and typically differed by a factor of two in the rest."}, "notes": ["The values leave out spin–orbit coupling.", "The remaining notes are on the crystal's structure and ground state.", "r²SCAN puts the magnetic metals Cr, Fe and Co too low in energy beside many of their compounds, so one that has been made can seem unstable, most of all where that element is among its competing phases.", "r²SCAN can give a metal moments that are too large, or that the real one lacks, and can choose the wrong order."], "structure": {"cell": {"a": 6.658, "c": 2.76}, "sites": [["V", "4g", 0.1705, 0.6705, 0], ["Co", "4h", 0.3709, 0.8709, 0.5], ["Pt", "2b", 0, 0, 0.5]], "relaxed_in": "r²SCAN", "starting_structure": "a calculated one from the Alexandria database"}, "values": {"log_moment_slope_with_log_volume": 6.2, "hydrostatic_bulk_modulus_GPa": 235}, "ground_state": {"method": "r²SCAN", "program": "dft", "energy_above_hull_meV_per_atom": 84, "magnetic_order": "antiferromagnetic"}, "notes_on_the_results": {"notes": ["With 2% less and more volume (steps of 0.02 in ln V), and the shape and atoms relaxed, in the same magnetic order, the pressure changes by +4.95 and −4.46 GPa, which is a bulk modulus of 235 GPa. Each 1% of volume changes a by 0.32% and c by 0.37%.", "The integral of the spin density's size, which is 0.37 μB per atom, changes by −12.19% when squeezed and by +12.59% when stretched, so d ln m/d ln V is 6.20."]}, "run_times": {"this_property": ["r²SCAN relaxation in a fixed cell, 5 runs (10 atoms, 704 k-points, spin-polarised): from 31 s to 52 s (both of those: 3 steps) on 16 vCPUs (Intel Xeon), summing to 3.2 min."]}}